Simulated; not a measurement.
{"formula": "MnFe7", "space_group": "I4/mmm", "property": "orbital make-up of the electronic states", "method": {"name": "r²SCAN, with Löwdin's projections of the states", "program": "our DFT code", "known_error": "In our tests on 61 crystals, our DFT code and VASP agreed within 0.05 eV on a centre and 1 point on a share nine times in ten, but another choice of orbitals often changes a share by 10 to 60% of itself, and typically moves a centre by 0.1 eV, or by 0.3 for an early metal's d and 0.7 for a metal's p."}, "notes": ["Our DFT code projects the states on free atoms' orbitals, made orthogonal by Löwdin's method, and our own script averages over energy, so counts and shares are approximate.", "A shell's centre is the mean energy of the middle 80% of its filled states, over all its element's atoms, and its marks are the means around their 10% and 90% points. Its count includes its share of the bonds, so a formally empty shell has one too.", "Energies are from the Fermi level, and states are counted down to −12 eV. A shell may have gaps between its marks, so its centre is a mean and needn't be a level. Weight in a distant band can pull a mark far out, and the centre too.", "Densities of states are of both spins, and are converged to about 5%, except beside narrow peaks and in dips. Those at the Fermi level are averaged over about 0.1 eV, so beside a steep edge they take in its tail.", "The rest of the states lies in shells that aren't named, such as most elements' outer s, or in no orbital, as between the atoms. Most metals' empty p shells aren't projected on, so their neighbours' counts and shares take in part of that weight.", "The remaining notes are on the crystal's structure and ground state.", "r²SCAN puts the magnetic metals Cr, Fe and Co too low in energy beside many of their compounds, so one that has been made can seem unstable, most of all where that element is among its competing phases.", "r²SCAN can give a metal moments that are too large, or that the real one lacks, and can choose the wrong order."], "values": {"filled_shells": {"Mn 3d": {"electrons_per_atom": 5.7, "centre_eV": -2.08, "lower_mark_eV": -4.3, "upper_mark_eV": -0.8}, "Fe 3d": {"electrons_per_atom": 6.7, "centre_eV": -2.37, "lower_mark_eV": -4.4, "upper_mark_eV": -0.7}}, "states_at_the_fermi_level_per_eV_per_atom": 0.66, "mean_states_per_eV_per_atom_in_ranges_from_the_fermi_level": {"−1.5 to 0 eV": 1.54, "−0.3 to 0 eV": 0.75, "0 to 0.3 eV": 0.72, "0 to 1.5 eV": 0.49}, "shares_at_the_fermi_level_percent": {"Fe 3d": 78, "Mn 3d": 10, "the rest": 12}, "states_at_the_fermi_level_per_eV_per_atom_of_its_element": {"Mn 3d": 0.53, "Fe 3d": 0.59}}, "structure": {"cell": {"a": 4.098, "c": 11.614}, "sites": [["Mn", "2a", 0, 0, 0], ["Fe", "2b", 0, 0, 0.5], ["Fe", "4e", 0, 0, 0.2483], ["Fe", "8g", 0, 0.5, 0.1295]], "relaxed_in": "r²SCAN", "starting_structure": "a calculated one from the Alexandria database"}, "ground_state": {"method": "r²SCAN", "program": "our DFT code", "energy_above_hull_meV_per_atom": 59, "magnetic_order": "ferromagnetic"}, "notes_on_the_results": {"notes": ["Within 1.5 eV of the Fermi level the density of states, per eV and atom and averaged over about 0.1 eV, is highest (2.06) at −0.90 eV. It stays above half of that from −2.53 to −0.38 eV. Within 1.5 eV of the Fermi level it is lowest (0.34) at +0.80 eV."]}, "run_times": {"this_property": ["Our DFT code, r²SCAN single point with density of states (8 atoms, 9×9×9 k-mesh, 17×17×17 k-mesh for the density of states, spin-polarised): 36 s on 16 vCPUs (AMD EPYC)."]}}